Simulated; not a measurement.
{"formula": "ZnFeSnO4", "space_group": "P4_122", "property": "orbital make-up of the electronic states", "method": {"name": "r²SCAN+U (U = 2.5 eV on Fe), with Löwdin's projections of the states", "program": "our DFT code", "known_error": "In our tests on eleven compounds of Cr to Ni, VASP's U, which acts on other orbitals than our DFT code's, gave the d states 1 to 9 points more of the valence edge, in one made the lowest empty state another band's, and moved the d states' centre up by up to 0.4 eV and the anion's p down by up to 0.6 in the five where those were compared, while another choice of orbitals often changes a share by 10 to 60% of itself."}, "notes": ["Our DFT code projects the states on free atoms' orbitals, made orthogonal by Löwdin's method, and our own script averages over energy, so counts and shares are approximate.", "A shell's centre is the mean energy of the middle 80% of its filled states, over all its element's atoms, and its marks are the means around their 10% and 90% points. Its count includes its share of the bonds, so a formally empty shell has one too.", "What a shell has below the lowest energy that is counted, as in the 2s bands of N, O and F, is left out, so its count can be short.", "In our tests against measurement (in arXiv:1505.05245 and arXiv:2007.11150), r²SCAN put the d states of Zn and Cd 1.6 to 3.2 eV too high.", "Energies are from the valence-band top, and states are counted down to −12 eV, or −17 for Zn 3d and Sn 5s. A shell may have gaps between its marks, so its centre is a mean and needn't be a level. Weight in a distant band can pull a mark far out, and the centre too.", "The U lowers the filled states of the shell that it acts on and raises the empty ones, so these figures depend on its size.", "The shares of the highest filled and the lowest empty state are means over any states that are degenerate with them. Those within 0.3 eV can differ, since a flatter band nearby can outweigh that state.", "These states are calculated without spin–orbit coupling, which would split Sn 5p.", "The remaining notes are on the crystal's structure and ground state.", "In our tests on oxides, the gap in r²SCAN with a U missed measured ones by 0.5 eV on average, and was about as often too wide as too narrow.", "r²SCAN+U can choose the wrong magnetic order, or give one to a crystal that really has none."], "caution": "Some of these results are doubtful; see the notes after them.", "values": {"filled_shells": {"Zn 3d": {"electrons_per_atom": 9.9, "centre_eV": -5.65, "lower_mark_eV": -6.6, "upper_mark_eV": -3.6}, "Fe 3d": {"electrons_per_atom": 6.2, "centre_eV": -3.53, "lower_mark_eV": -6.1, "upper_mark_eV": -0.5}, "Sn 5s": {"electrons_per_atom": 0.6, "centre_eV": -7.97, "lower_mark_eV": -8.5, "upper_mark_eV": -5.5}, "Sn 5p": {"electrons_per_atom": 0.9, "centre_eV": -5.62, "lower_mark_eV": -7.0, "upper_mark_eV": -3.3}, "O 2p": {"electrons_per_atom": 5.2, "centre_eV": -4.19, "lower_mark_eV": -7.0, "upper_mark_eV": -1.9}}, "shares_within_0.3_eV_of_the_valence_band_top_percent": {"Fe 3d": 86, "O 2p": 11, "Sn 5s": 1, "the rest": 1}, "shares_within_0.3_eV_of_the_conduction_band_bottom_percent": {"Sn 5s": 19, "O 2p": 9, "Fe 3d": 2, "Sn 5p": 1, "the rest": 70}, "shares_of_the_highest_filled_state_percent": {"Fe 3d": 81, "O 2p": 17, "Zn 3d": 1, "the rest": 1}, "shares_of_the_lowest_empty_state_percent": {"Sn 5s": 19, "O 2p": 5, "Fe 3d": 1, "the rest": 74}}, "structure": {"cell": {"a": 6.215, "c": 8.613}, "sites": [["Zn", "4a", 0, 0.2319, 0], ["Fe", "4c", 0.2435, 0.2435, 0.375], ["Sn", "4b", 0.5, 0.2404, 0], ["O", "8d", 0.0189, 0.2572, 0.7565], ["O", "8d", 0.2579, 0.476, 0.9905]], "relaxed_in": "r²SCAN+U (U = 2.5 eV on Fe)", "starting_structure": "a calculated one from the Open Quantum Materials Database"}, "ground_state": {"method": "r²SCAN+U", "program": "our DFT code", "energy_above_hull_meV_per_atom": 19, "magnetic_order": "antiferromagnetic"}, "notes_on_the_results": {"notes": ["The rest of the states lies in shells that aren't named, such as most elements' outer s, or in no orbital, as between the atoms. At the conduction-band bottom it is so large that the named shells are a poor description. Most metals' empty p shells aren't projected on, so their neighbours' counts and shares take in part of that weight.", "The remaining notes are on the crystal's structure and ground state.", "The lowest calculated mixture of competing phases rests on the fitted energy of Fe, with which that metal's compounds are usually off by 0.1 eV for each of its atoms, and seldom by over 0.3. Alloys and other metal-rich compounds of Fe are left out in r²SCAN+U, and one of them might lower the mixture.", "The electrons with a U may settle in several states, and this is the lowest that a search found in this cell."]}, "run_times": {"this_property": ["Our DFT code, r²SCAN+U single point with density of states (28 atoms, 100 k-points, 567-point k-mesh for the density of states, spin-polarised): 5.3 min on 16 vCPUs (Intel Xeon)."]}}